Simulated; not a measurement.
{"formula": "La4SiTe2S", "space_group": "P2/m", "property": "band gap", "method": {"name": "HSE06, without phonons or spin–orbit coupling, but for the values that name the coupling", "program": "dft", "known_error": "In our tests HSE06 closed several narrow gaps, of up to 0.3 eV, and an optical one of 0.75 eV. A zero can also be false where the real crystal has a lower symmetry."}, "notes": ["The calculation keeps the crystal's symmetry, so it could miss a gap that needs orbitals or charges to order, or atoms to pair."], "structure": {"cell": {"a": 7.552, "b": 4.392, "c": 7.848, "beta": 108.98}, "sites": [["La", "2m", 0.2579, 0, 0.7805], ["La", "2n", 0.2401, 0.5, 0.2218], ["Si", "1a", 0, 0, 0], ["Te", "1f", 0, 0.5, 0.5], ["Te", "1g", 0.5, 0, 0.5], ["S", "1e", 0.5, 0.5, 0]], "relaxed_in": "r²SCAN+rVV10", "starting_structure": "a calculated one from the Alexandria database"}, "values": {"band_gap_eV": 0.0, "band_gap_with_spin_orbit_eV": 0.0}, "ground_state": {"method": "r²SCAN+rVV10", "program": "dft", "energy_above_hull_meV_per_atom": 11, "band_gap_eV": 0.0, "band_gap_with_spin_orbit_eV": 0.0, "magnetic_order": "none"}, "notes_on_the_results": {"notes": ["When HSE06 is made self-consistent with spin–orbit coupling, there is still no gap."]}, "run_times": {"this_property": ["HSE06 single point with band energies (8 atoms, 54 k-points, bands at 10 k-points): 23 s on 16 vCPUs (AMD EPYC).", "r²SCAN+SOC single point with band energies (8 atoms, 120 k-points, with a search for the band edges over many further k-points): 30 s on 16 vCPUs (AMD EPYC).", "HSE06+SOC single point with band energies (8 atoms, 54 k-points, bands at 2 k-points): 2.6 min on 16 vCPUs (AMD EPYC).", "r²SCAN single point (8 atoms, 36 k-points): 10 s on 4 vCPUs (AMD EPYC).", "r²SCAN single point (8 atoms, 384 k-points): 12 s on 16 vCPUs (AMD EPYC).", "r²SCAN single point with band energies (8 atoms, 200 k-points, bands at 269 k-points): 11 s on 16 vCPUs (AMD EPYC).", "Together these used 62 vCPU-minutes."]}}